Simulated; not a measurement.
{"property": "core-level binding energies and their shifts (XPS)", "surface": "bare cubic TaN(100), distorted", "species": "MgCp2 (bis(cyclopentadienyl)magnesium), adsorbed whole. 6 of its C are each bonded to 1 Ta of the surface; its Mg is bonded to 1 N of the surface. Within the adsorbate 3 Mg–C bonds opened.", "series": ["Core levels after adsorption of the compounds MCp2 on bare cubic TaN(100), distorted, changing the central atom M"], "slab": "The slab was cut from the bulk crystal, with 3 atomic layers. The lowest is held at the bulk's places. The best arrangements from annealing with the learned potential PET-MAD-S were at most 0.01 eV lower in DFT. Here its cell has 48 Ta, 48 N, Mg, 10 C and 10 H in all, on 1.54 nm², which makes 0.65 of the added species per nm². Real cubic TaN has vacancies. This perfect, thin slab distorts, which lifts one top N in four and lowers the energy by about 0.17 eV for each top Ta. That pattern is this cell's, not a measured one, and an adsorbate can change it. The clean face is metastable, as a rearranged form of a slab of 64 atoms lies about 0.9 eV lower in r²SCAN+rVV10.", "definition": "A binding energy is the energy that takes one electron out of that atom's core shell, with the other electrons relaxed and the nuclei held, as in the main line of an X-ray photoelectron spectrum (XPS). It counts from the Fermi level. For a shift from a gas, the clean face's work function is added. A shift is this line less the other, so that a positive one is a higher binding energy. Its initial-state part is the change in the depth of the shell's Kohn–Sham level without a hole, and its final-state part is the rest, which is negative where the hole is better screened. Satellites, multiplets and vibrations are left out.", "method": "Plane-wave PAW DFT in VASP 6.6.1, in r²SCAN, RPBE and PBEsol, all on that one structure, with a cutoff of 450 eV, real-space projectors, Gaussian smearing of 0.15 eV, a Γ-centred 3×3 mesh, and the Coulomb kernel cut off across the vacuum. The PAW files are Ta_pv, N_GW, Mg_GW, C and H. Each energy is the difference of two self-consistent total energies, with and without the hole (ΔSCF). The hole is spherical and has no spin, and the rest of the core is frozen. The runs have no spin. The electron goes to the Fermi level. Our own classical correction, for a charge and its mirror image with the calculated dipole, takes out the repulsion of the hole's periodic images. Charges are Bader's, from critic2, and count the hole's own. They're only a rough guide to a shift, since a hole makes its atom's basin swell, and the border between two atoms of one element moves easily. So a species' gain of Bader electrons overstates what the hole draws from the slab, most of all where its atom is bonded to the surface. A bond here is a distance within about 0.4 Å of the sum of two covalent radii.", "scale": "The calculation gives only differences, so each functional is made to match one measured line of each element, which no shift depends on: Mg 2p3/2 at 49.5 eV from the Fermi level in magnesium (as given by the X-Ray Data Booklet); C 1s at 290.84 eV in CH4 gas (as given by Wang and Chong, 2025); Ta 4f7/2 at 21.6 eV from the Fermi level in tantalum (as given by the X-Ray Data Booklet); N 1s at 405.52 eV in NH3 gas (as given by Jana and Herbert, 2023).", "known_errors": "Our lab check was on faces of metals, clean and with atoms or small molecules. r²SCAN missed 19 measured shifts of the substrate's own top atoms by 0.07 eV on average, or 20% of their mean size (RPBE by 0.06 eV and PBEsol by 0.06 eV), and by 0.1 at most, and had the right sign in 15 of the 15 of 0.2 eV or more. It missed 34 binding energies by 0.20 eV on average, or 0.05% (RPBE by 0.26 eV and PBEsol by 0.27 eV), and by 0.7 at most. In a change of those from one species or surface to another it missed by 0.29 eV, or 23% of the changes' mean size. That met our own marks. It had no case like this one, with such a species on this sort of substrate, so these values' errors may be larger. The scale of Mg and Ta is set in a metallic crystal, and carries over to other materials less well. On such scales r²SCAN's binding energies of gases were off from measurements by -0.1 to +0.1 eV for Sn, -1.2 to -0.3 eV for Ti, -1.1 to -0.3 eV for Cr, +0.3 to +0.4 eV for Fe and +0.2 to +0.9 eV for Co (at most 0.3%), and no other element was tested. A distance between such a line and another element's has that error too, and shifts between like compounds should be surer. On the molecules by which we chose the PAW files, r²SCAN's shifts differed on average from those of all-electron PySCF, whose whole core relaxes, by 0.29 eV for Mg (12%; 4 molecules; 0.07 eV in the final-state part alone), 0.05 eV for C (1%; 10 molecules; 0.03 eV in the final-state part alone), 0.19 eV for Ta (6%; 3 molecules; 0.07 eV in the final-state part alone) and 0.04 eV for N (1%; 8 molecules; 0.02 eV in the final-state part alone). In tests on Al, Cu or Ru, a line moved by 0.02 eV on average and 0.07 at most with the holes twice as far apart, at the same coverage (6 holes, in PBEsol); by 0.01 eV on average and 0.02 at most with a finer k-mesh (6 holes, in PBEsol); by 0.04 eV on average and 0.14 at most with a cutoff of 600 eV and exact projectors (6 holes, in r²SCAN). At the top of a tall species the holes' distance moved one by 0.11 eV. No thicker slab of a metal was tested. No shift of a surface species from a free molecule was checked against measurements, and such a one also has the error of the face's vacuum level. The lines are for this coverage, and include the field of the species in the other cells. In three PBEsol tests outside metals, a quarter of the coverage moved a line by 0.14 to 0.37 eV, or 14 to 27% of the species' change to the vacuum level. A line also depends on its structure: bonds 0.02 Å shorter moved one molecule's Hf 4f by 0.22 eV.", "doubts_on_the_structure": ["It counts as whole, but has 3 Mg–C bonds stretched by over 18%, and so has gone part of the way to a reaction."], "substrate": {"about": "Its own lines are of a hole in a supercell of 128 atoms of the bulk crystal, at the slab's calculated lattice. The scales' crystals have lattices of their own, so even a pure metal's line can differ a little from the one that sets its scale.", "doubt": "Ta's levels in the clean slab's middle lie 0.8 eV higher than the bulk's, from the Fermi level in r²SCAN. So the slab is probably too thin, or too distorted, and its lines and shifts may be off by as much.", "binding_energy_eV": {"Ta 4f7/2": {"r²SCAN": 24.02, "RPBE": 23.92, "PBEsol": 23.89}, "N 1s": {"r²SCAN": 398.42, "RPBE": 398.45, "PBEsol": 398.64}}, "clean_face's_work_function_eV": {"r²SCAN": 3.28, "RPBE": 3.18, "PBEsol": 3.49}, "work_function_with_the_species_in_r²SCAN_eV": 3.07}, "lines": [{"line": "Mg 2p3/2", "atom": "Mg1", "which_is": "Mg in MgCp2, bonded to 7 C, and to N of the surface", "atoms_like_it_with_itself": 1, "bond_lengths_ang": {"C": "2.20 to 2.39", "surface N": [2.08]}, "height_over_the_clean_face's_outermost_heavy_atom_ang": 1.6, "binding_energy_eV": {"r²SCAN": 51.57, "RPBE": 51.4, "PBEsol": 51.18}, "shifts": [{"from": "free MgCp2's Mg bonded to 10 C", "eV": {"r²SCAN": -1.81, "RPBE": -1.95, "PBEsol": -1.83}, "initial-state_part_in_r²SCAN_eV": 0.25, "final-state_part_in_r²SCAN_eV": -2.06}], "in_r²SCAN": {"bader_charge_without_and_with_the_hole_e": [1.65, 2.05], "species'_gain_of_bader_electrons_with_the_hole": 0.66, "correction_for_the_hole's_images_already_included_eV": -0.01}}, {"line": "C 1s", "atom": "C2", "which_is": "C in MgCp2, bonded to H and 2 C, and to Ta of the surface", "atoms_like_it_with_itself": 1, "bond_lengths_ang": {"H": [1.1], "C": [1.47, 1.57], "surface Ta": [2.28]}, "height_over_the_clean_face's_outermost_heavy_atom_ang": 1.5, "binding_energy_eV": {"r²SCAN": 283.98, "RPBE": 283.99, "PBEsol": 284.07}, "shifts": [{"from": "free MgCp2's C bonded to H, 2 C and Mg", "eV": {"r²SCAN": -2.71, "RPBE": -2.72, "PBEsol": -2.52}, "initial-state_part_in_r²SCAN_eV": -0.24, "final-state_part_in_r²SCAN_eV": -2.47}], "in_r²SCAN": {"bader_charge_without_and_with_the_hole_e": [-0.23, -1.09], "species'_gain_of_bader_electrons_with_the_hole": 0.66, "correction_for_the_hole's_images_already_included_eV": -0.01}}, {"line": "C 1s", "atom": "C3", "which_is": "C in MgCp2, bonded to H and 2 C, and to Ta of the surface", "atoms_like_it_with_itself": 2, "bond_lengths_ang": {"H": [1.09], "C": [1.36, 1.47], "surface Ta": [2.85]}, "height_over_the_clean_face's_outermost_heavy_atom_ang": 1.9, "binding_energy_eV": {"r²SCAN": 284.57, "RPBE": 284.5, "PBEsol": 284.59}, "shifts": [{"from": "free MgCp2's C bonded to H, 2 C and Mg", "eV": {"r²SCAN": -2.12, "RPBE": -2.21, "PBEsol": -2.01}, "initial-state_part_in_r²SCAN_eV": 0.52, "final-state_part_in_r²SCAN_eV": -2.64}], "in_r²SCAN": {"bader_charge_without_and_with_the_hole_e": [-0.16, -1.29], "species'_gain_of_bader_electrons_with_the_hole": 0.76, "correction_for_the_hole's_images_already_included_eV": 0.0}}, {"line": "C 1s", "atom": "C4", "which_is": "C in MgCp2, bonded to H, 2 C and Mg, and to Ta of the surface", "atoms_like_it_with_itself": 2, "bond_lengths_ang": {"H": [1.11], "C": [1.57, 1.63], "Mg": [2.2], "surface Ta": [2.38]}, "height_over_the_clean_face's_outermost_heavy_atom_ang": 1.6, "binding_energy_eV": {"r²SCAN": 284.18, "RPBE": 284.21, "PBEsol": 284.32}, "shifts": [{"from": "free MgCp2's C bonded to H, 2 C and Mg", "eV": {"r²SCAN": -2.51, "RPBE": -2.5, "PBEsol": -2.28}, "initial-state_part_in_r²SCAN_eV": 0.1, "final-state_part_in_r²SCAN_eV": -2.61}], "in_r²SCAN": {"bader_charge_without_and_with_the_hole_e": [-0.5, -1.12], "species'_gain_of_bader_electrons_with_the_hole": 0.66, "range_of_the_like_atoms'_initial-state_shifts_from_this_one_eV": [0.0, 0.16], "correction_for_the_hole's_images_already_included_eV": -0.01}}, {"line": "C 1s", "atom": "C5", "which_is": "C in MgCp2, bonded to H, 2 C and Mg, and to Ta of the surface", "atoms_like_it_with_itself": 1, "bond_lengths_ang": {"H": [1.09], "C": [1.42, 1.43], "Mg": [2.38], "surface Ta": [2.81]}, "height_over_the_clean_face's_outermost_heavy_atom_ang": 2.1, "binding_energy_eV": {"r²SCAN": 285.15, "RPBE": 285.05, "PBEsol": 285.09}, "shifts": [{"from": "free MgCp2's C bonded to H, 2 C and Mg", "eV": {"r²SCAN": -1.54, "RPBE": -1.65, "PBEsol": -1.5}, "initial-state_part_in_r²SCAN_eV": 0.69, "final-state_part_in_r²SCAN_eV": -2.23}], "in_r²SCAN": {"bader_charge_without_and_with_the_hole_e": [-0.3, -1.34], "species'_gain_of_bader_electrons_with_the_hole": 0.61, "correction_for_the_hole's_images_already_included_eV": -0.02}}, {"line": "C 1s", "atom": "C6", "which_is": "C in MgCp2, bonded to H, 2 C and Mg", "atoms_like_it_with_itself": 4, "bond_lengths_ang": {"H": [1.08], "C": [1.41, 1.42], "Mg": [2.36]}, "height_over_the_clean_face's_outermost_heavy_atom_ang": 3.4, "binding_energy_eV": {"r²SCAN": 285.23, "RPBE": 285.13, "PBEsol": 285.17}, "shifts": [{"from": "free MgCp2's C bonded to H, 2 C and Mg", "eV": {"r²SCAN": -1.46, "RPBE": -1.58, "PBEsol": -1.42}, "initial-state_part_in_r²SCAN_eV": 0.64, "final-state_part_in_r²SCAN_eV": -2.1}], "in_r²SCAN": {"bader_charge_without_and_with_the_hole_e": [-0.23, -1.32], "species'_gain_of_bader_electrons_with_the_hole": 0.67, "range_of_the_like_atoms'_initial-state_shifts_from_this_one_eV": [-0.05, 0.04], "correction_for_the_hole's_images_already_included_eV": -0.03}}, {"line": "Ta 4f7/2", "atom": "Ta7", "which_is": "surface Ta bonded to 5 N, and to 2 C of the species", "atoms_like_it_with_itself": 1, "bond_lengths_ang": {"N": [2.19, 2.2, 2.21, 2.24, 2.24], "species C": [2.77, 2.85]}, "height_over_the_clean_face's_outermost_heavy_atom_ang": -0.6, "binding_energy_eV": {"r²SCAN": 23.94, "RPBE": 23.79, "PBEsol": 23.76}, "shifts": [{"from": "the substrate's own line", "eV": {"r²SCAN": -0.08, "RPBE": -0.13, "PBEsol": -0.14}, "initial-state_part_in_r²SCAN_eV": -0.18, "final-state_part_in_r²SCAN_eV": 0.1}], "in_r²SCAN": {"bader_charge_without_and_with_the_hole_e": [1.84, 1.33], "correction_for_the_hole's_images_already_included_eV": 0.0}}, {"line": "N 1s", "atom": "N8", "which_is": "surface N bonded to 5 Ta, and to Mg of the species", "atoms_like_it_with_itself": 1, "bond_lengths_ang": {"Ta": [2.24, 2.25, 2.29, 2.35, 2.37], "species Mg": [2.08]}, "height_over_the_clean_face's_outermost_heavy_atom_ang": -0.5, "binding_energy_eV": {"r²SCAN": 397.54, "RPBE": 397.58, "PBEsol": 397.79}, "shifts": [{"from": "the substrate's own line", "eV": {"r²SCAN": -0.89, "RPBE": -0.87, "PBEsol": -0.85}, "initial-state_part_in_r²SCAN_eV": -0.92, "final-state_part_in_r²SCAN_eV": 0.03}], "in_r²SCAN": {"bader_charge_without_and_with_the_hole_e": [-1.87, -1.53], "correction_for_the_hole's_images_already_included_eV": 0.0}}, {"line": "Ta 4f7/2", "atom": "Ta9", "which_is": "surface Ta bonded to 5 N, and to C of the species", "atoms_like_it_with_itself": 4, "bond_lengths_ang": {"N": [2.19, 2.2, 2.22, 2.29, 2.32], "species C": [2.28]}, "height_over_the_clean_face's_outermost_heavy_atom_ang": -0.5, "binding_energy_eV": {"r²SCAN": 23.75, "RPBE": 23.58, "PBEsol": 23.54}, "shifts": [{"from": "the substrate's own line", "eV": {"r²SCAN": -0.27, "RPBE": -0.33, "PBEsol": -0.36}, "initial-state_part_in_r²SCAN_eV": -0.4, "final-state_part_in_r²SCAN_eV": 0.13}], "in_r²SCAN": {"bader_charge_without_and_with_the_hole_e": [1.92, 1.41], "range_of_the_like_atoms'_initial-state_shifts_from_this_one_eV": [-0.02, 0.2], "correction_for_the_hole's_images_already_included_eV": 0.0}}], "agreement_of_the_functionals": {"shifts_whose_sign_they_agree_on": 8, "shifts_whose_sign_they_disagree_on": 0, "other_shifts_within_0.1_eV_of_zero_in_one_or_more": 1, "their_mean_span": "0.14 eV, or 9% of the shifts' mean size"}, "clean_face's_top_atoms'_binding_energies_in_r²SCAN_eV": ["N bonded to 5 Ta, 0.0 Å deep: 397.65", "Ta bonded to 5 N, 0.7 Å deep: 23.85", "N bonded to 5 Ta, 0.6 Å deep: 397.33"], "structure": {"about": "In Å, with z along the outward normal. The atoms with lines are numbered, and the rest of the species and the slab's nearest atoms follow.", "cell_ang": [[12.409, 0.0, 0.0], [0.0, 12.409, 0.0], [0.0, 0.0, 20.0]], "atoms": ["Mg1 0.00 0.00 0.00", "C2 0.79 3.68 -0.01", "C3 -0.52 4.27 0.30", "C4 0.55 2.13 0.00", "C5 0.99 -2.09 0.56", "C6 -0.71 -1.27 1.86", "Ta7 -1.85 4.56 -2.20", "N8 -0.22 -0.21 -2.06", "Ta9 1.39 4.36 -2.10", "C -1.54 3.37 0.28", "C -1.07 1.97 0.03", "H 1.58 4.00 0.68", "H -0.66 5.32 0.56", "H -2.57 3.59 0.55", "H -1.43 1.37 0.90", "H 0.97 1.76 0.95", "C -0.41 -2.20 0.85", "C 1.53 -1.12 1.44", "C 0.49 -0.61 2.23", "H -1.69 -1.10 2.29", "H -1.10 -2.90 0.40", "H 1.58 -2.84 0.04", "H 2.57 -0.82 1.48", "H 0.58 0.17 2.98", "N -1.80 4.29 -4.37", "N 2.83 5.99 -1.84", "N -3.35 6.05 -1.57", "N 3.01 2.91 -1.81", "N -0.21 6.05 -2.12", "N -0.30 2.95 -2.34", "Ta -1.92 -1.65 -2.26", "N -3.38 2.94 -1.98", "Ta -0.39 -0.18 -4.30", "N 1.33 4.63 -4.38", "Ta -1.87 1.37 -2.14", "Ta 1.39 1.51 -2.14", "Ta 1.44 -1.89 -2.21", "N 2.99 -3.34 -1.80", "N -0.24 -3.32 -2.17", "Ta -3.24 6.01 -4.24", "Ta 2.74 2.93 -4.18", "Ta -4.76 4.58 -2.24", "Ta -1.89 7.47 -2.24", "Ta -0.39 5.99 -4.33", "Ta 4.35 4.47 -2.25", "Ta 1.43 7.61 -2.26", "N 2.80 -0.19 -1.88", "N 1.31 -1.55 -4.34"]}, "run_times": ["the ground state of a slab in VASP, in PBEsol and then RPBE and then r²SCAN (117 atoms): 2,056 s on 16 vCPUs (Intel Xeon).", "a core hole of a slab in VASP, in PBEsol and then RPBE and then r²SCAN, 9 runs (117 atoms): 1,513 to 4,745 s each on 16 vCPUs (AMD EPYC, Intel Xeon)."]}